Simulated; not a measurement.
{"formula": "Sr3VO6", "space_group": "Cmc2_1", "property": "Raman spectrum", "method": {"name": "harmonic modes at Γ, from force constants by displacements in r²SCAN, and Born charges and Raman tensors by perturbation theory in PBEsol, with Placzek's formula for a powder's areas at 532 nm and 300 K, off resonance", "program": "The DFT code, with our own scripts for the modes, their symmetries and their areas", "known_error": "In our tests on 11 magnets with a gap, ten of them with a U, half of 62 measured Raman lines were met within 1.2%, and nine in ten within 3.8%."}, "notes": ["Strongest means of largest area. Widths aren't calculated, and a narrow line may stand taller.", "At third order the DFT code takes a magnet only in a GGA without a U, whose gap is usually far too narrow, and the response may then be several times too large. So the lines' areas, the permittivity and any longitudinal frequency are unsettled, and nothing that rests on them counts as a value.", "Only a few kinds of bond are examined in naming a mode's motion, so it may also stretch others.", "The magnetic order has less symmetry than the atoms, and the modes are averaged over its domains, so any splitting that it causes is left out.", "Polar modes are given at their transverse frequencies, with only the Raman area that is scattered within about 15 cm⁻¹ of those. Their longitudinal and oblique waves scatter at other frequencies, and are left out of the lines, the total and the shares.", "Scattering by magnons is left out.", "The remaining notes are on the crystal's structure and ground state.", "Where the moments lie on non-metals, the gap in r²SCAN can be far narrower than a hybrid functional's.", "r²SCAN can choose the wrong magnetic order, or give one to a crystal that really has none."], "caution": "Some of these results are doubtful; see the notes after them.", "values": {"lines_allowed_by_symmetry": 57, "strongest_line_cm-1": null, "strongest_line_percent_of_area": null, "strongest_line_efficiency_1e-9_per_cm_per_sr": null, "total_efficiency_1e-9_per_cm_per_sr": null, "lines": [{"frequency_cm-1": 67, "symmetry": "A2", "area_percent_of_strongest": null, "kinetic_energy_and_motion": "Sr 86%"}, {"frequency_cm-1": 84, "symmetry": "B2", "area_percent_of_strongest": null, "kinetic_energy_and_motion": "Sr 78%"}, {"frequency_cm-1": 92, "symmetry": "A2", "area_percent_of_strongest": null, "kinetic_energy_and_motion": "Sr 66%, O 28%"}, {"frequency_cm-1": 97, "symmetry": "B1", "area_percent_of_strongest": null, "kinetic_energy_and_motion": "Sr 92%"}, {"frequency_cm-1": 101, "symmetry": "B1", "area_percent_of_strongest": null, "kinetic_energy_and_motion": "Sr 87%"}, {"frequency_cm-1": 103, "symmetry": "A1", "area_percent_of_strongest": null, "kinetic_energy_and_motion": "Sr 71%, O 22%"}, {"frequency_cm-1": 112, "symmetry": "A1", "area_percent_of_strongest": null, "kinetic_energy_and_motion": "Sr 58%, O 22%, V 20%"}, {"frequency_cm-1": 120, "symmetry": "B2", "area_percent_of_strongest": null, "kinetic_energy_and_motion": "Sr 89%"}, {"frequency_cm-1": 121, "symmetry": "A1", "area_percent_of_strongest": null, "kinetic_energy_and_motion": "Sr 93%"}, {"frequency_cm-1": 121, "symmetry": "A2", "area_percent_of_strongest": null, "kinetic_energy_and_motion": "Sr 87%"}, {"frequency_cm-1": 130, "symmetry": "B2", "area_percent_of_strongest": null, "kinetic_energy_and_motion": "Sr 89%"}, {"frequency_cm-1": 136, "symmetry": "A2", "area_percent_of_strongest": null, "kinetic_energy_and_motion": "Sr 91%"}, {"frequency_cm-1": 136, "symmetry": "A1", "area_percent_of_strongest": null, "kinetic_energy_and_motion": "O 53%, Sr 35%"}, {"frequency_cm-1": 141, "symmetry": "B1", "area_percent_of_strongest": null, "kinetic_energy_and_motion": "Sr 41%, O 34%, V 25%"}, {"frequency_cm-1": 151, "symmetry": "B2", "area_percent_of_strongest": null, "kinetic_energy_and_motion": "Sr 54%, O 26%, V 20%"}, {"frequency_cm-1": 154, "symmetry": "A2", "area_percent_of_strongest": null, "kinetic_energy_and_motion": "O 43%, V 32%, Sr 25%; shifts VO₄ groups"}, {"frequency_cm-1": 166, "symmetry": "B2", "area_percent_of_strongest": null, "kinetic_energy_and_motion": "O 41%, Sr 35%, V 24%; shifts VO₄ groups"}, {"frequency_cm-1": 168, "symmetry": "A2", "area_percent_of_strongest": null, "kinetic_energy_and_motion": "O 86%; turns VO₄ groups"}, {"frequency_cm-1": 169, "symmetry": "A1", "area_percent_of_strongest": null, "kinetic_energy_and_motion": "Sr 43%, O 31%, V 26%"}, {"frequency_cm-1": 171, "symmetry": "B1", "area_percent_of_strongest": null, "kinetic_energy_and_motion": "O 93%; turns VO₄ groups"}, {"frequency_cm-1": 189, "symmetry": "B2", "area_percent_of_strongest": null, "kinetic_energy_and_motion": "Sr 64%, O 22%"}, {"frequency_cm-1": 207, "symmetry": "A1", "area_percent_of_strongest": null, "kinetic_energy_and_motion": "O 76%; turns VO₄ groups"}, {"frequency_cm-1": 211, "symmetry": "A1", "area_percent_of_strongest": null, "kinetic_energy_and_motion": "Sr 95%"}, {"frequency_cm-1": 213, "symmetry": "B1", "area_percent_of_strongest": null, "kinetic_energy_and_motion": "Sr 73%, O 25%"}, {"frequency_cm-1": 223, "symmetry": "B2", "area_percent_of_strongest": null, "kinetic_energy_and_motion": "O 90%; turns VO₄ groups"}, {"frequency_cm-1": 224, "symmetry": "A2", "area_percent_of_strongest": null, "kinetic_energy_and_motion": "O 86%; turns VO₄ groups"}, {"frequency_cm-1": 236, "symmetry": "B1", "area_percent_of_strongest": null, "kinetic_energy_and_motion": "O 81%, Sr 16%; turns VO₄ groups"}, {"frequency_cm-1": 249, "symmetry": "B1", "area_percent_of_strongest": null, "kinetic_energy_and_motion": "O 97%"}, {"frequency_cm-1": 255, "symmetry": "A1", "area_percent_of_strongest": null, "kinetic_energy_and_motion": "O 85%"}, {"frequency_cm-1": 292, "symmetry": "A2", "area_percent_of_strongest": null, "kinetic_energy_and_motion": "O 90%"}, {"frequency_cm-1": 317, "symmetry": "B1", "area_percent_of_strongest": null, "kinetic_energy_and_motion": "O 90%"}, {"frequency_cm-1": 318, "symmetry": "A2", "area_percent_of_strongest": null, "kinetic_energy_and_motion": "O 96%"}, {"frequency_cm-1": 323, "symmetry": "A1", "area_percent_of_strongest": null, "kinetic_energy_and_motion": "O 96%; bends VO₄ groups"}, {"frequency_cm-1": 323, "symmetry": "B2", "area_percent_of_strongest": null, "kinetic_energy_and_motion": "O 90%"}, {"frequency_cm-1": 336, "symmetry": "A1", "area_percent_of_strongest": null, "kinetic_energy_and_motion": "O 94%"}, {"frequency_cm-1": 341, "symmetry": "B2", "area_percent_of_strongest": null, "kinetic_energy_and_motion": "O 93%; bends VO₄ groups"}, {"frequency_cm-1": 347, "symmetry": "B2", "area_percent_of_strongest": null, "kinetic_energy_and_motion": "O 96%"}, {"frequency_cm-1": 349, "symmetry": "B1", "area_percent_of_strongest": null, "kinetic_energy_and_motion": "O 87%"}, {"frequency_cm-1": 349, "symmetry": "A2", "area_percent_of_strongest": null, "kinetic_energy_and_motion": "O 95%; bends VO₄ groups"}, {"frequency_cm-1": 362, "symmetry": "B1", "area_percent_of_strongest": null, "kinetic_energy_and_motion": "O 97%; bends VO₄ groups"}, {"frequency_cm-1": 366, "symmetry": "A1", "area_percent_of_strongest": null, "kinetic_energy_and_motion": "O 84%; bends VO₄ groups"}, {"frequency_cm-1": 382, "symmetry": "A2", "area_percent_of_strongest": null, "kinetic_energy_and_motion": "O 87%; bends VO₄ groups"}, {"frequency_cm-1": 383, "symmetry": "B2", "area_percent_of_strongest": null, "kinetic_energy_and_motion": "O 91%"}, {"frequency_cm-1": 394, "symmetry": "A2", "area_percent_of_strongest": null, "kinetic_energy_and_motion": "O 94%"}, {"frequency_cm-1": 402, "symmetry": "B2", "area_percent_of_strongest": null, "kinetic_energy_and_motion": "O 88%; bends VO₄ groups"}, {"frequency_cm-1": 409, "symmetry": "A1", "area_percent_of_strongest": null, "kinetic_energy_and_motion": "O 81%, V 19%; bends VO₄ groups"}, {"frequency_cm-1": 427, "symmetry": "B1", "area_percent_of_strongest": null, "kinetic_energy_and_motion": "O 88%; bends VO₄ groups"}, {"frequency_cm-1": 428, "symmetry": "A1", "area_percent_of_strongest": null, "kinetic_energy_and_motion": "O 94%"}, {"frequency_cm-1": 448, "symmetry": "B2", "area_percent_of_strongest": null, "kinetic_energy_and_motion": "O 86%; bends VO₄ groups"}, {"frequency_cm-1": 788, "symmetry": "A1", "area_percent_of_strongest": null, "kinetic_energy_and_motion": "O 66%, V 34%; stretches V–O antisymmetrically"}, {"frequency_cm-1": 792, "symmetry": "B2", "area_percent_of_strongest": null, "kinetic_energy_and_motion": "O 66%, V 33%; stretches V–O antisymmetrically"}, {"frequency_cm-1": 799, "symmetry": "B2", "area_percent_of_strongest": null, "kinetic_energy_and_motion": "O 69%, V 31%; stretches V–O antisymmetrically"}, {"frequency_cm-1": 800, "symmetry": "B1", "area_percent_of_strongest": null, "kinetic_energy_and_motion": "O 66%, V 34%; stretches V–O antisymmetrically"}, {"frequency_cm-1": 833, "symmetry": "A1", "area_percent_of_strongest": null, "kinetic_energy_and_motion": "O 67%, V 33%; stretches V–O antisymmetrically"}, {"frequency_cm-1": 842, "symmetry": "A1", "area_percent_of_strongest": null, "kinetic_energy_and_motion": "O 96%; stretches V–O"}, {"frequency_cm-1": 846, "symmetry": "A2", "area_percent_of_strongest": null, "kinetic_energy_and_motion": "O 67%, V 33%; stretches V–O antisymmetrically"}, {"frequency_cm-1": 849, "symmetry": "B2", "area_percent_of_strongest": null, "kinetic_energy_and_motion": "O 92%; stretches V–O"}], "optical_modes_by_where_symmetry_allows_them": {"Raman": "13A2", "Raman and infrared": "16A1 + 12B1 + 16B2"}, "mean_electronic_permittivity_in_PBEsol": null}, "structure": {"cell": {"a": 9.893, "b": 12.388, "c": 5.439}, "sites": [["Sr", "4a", 0, 0.1039, 0], ["Sr", "8b", 0.1938, 0.3912, 0.0339], ["V", "4a", 0, 0.3047, 0.5765], ["O", "4a", 0, 0.2939, 0.2601], ["O", "4a", 0, 0.4353, 0.6798], ["O", "8b", 0.1382, 0.2445, 0.7071], ["O", "8b", 0.1626, 0.0091, 0.2682]], "relaxed_in": "r²SCAN", "starting_structure": "a calculated one from the Alexandria database"}, "ground_state": {"method": "r²SCAN", "program": "dft", "energy_above_hull_meV_per_atom": 79, "magnetic_order": "antiferromagnetic"}, "notes_on_the_results": {"notes": ["By the unsettled areas, the line of largest area, at 211 cm⁻¹ and of symmetry A1, has an efficiency of 4398 × 10⁻⁹ per cm and steradian, and 21% of the area of all the transverse lines. Together, they have 21125 × 10⁻⁹ per cm and steradian.", "The line at 255 cm⁻¹ is 69% as strong as the strongest, so the calculation's error could make them change places.", "In the vibration at 211 cm⁻¹, with the largest move of an atom taken as 0.1 Å, the first-order changes of length include −0.09 to +0.09 Å for Sr–O (2.37 to 2.77 Å long, and changing most at 2.75).", "For the three strongest lines by the unsettled areas, the sites with at least 15% of the kinetic energy are: Sr2 (50%) and Sr1 (45%) in the A1 line at 211 cm⁻¹; O4 (84%) in the A1 line at 255 cm⁻¹; O4 (71%) in the A1 line at 336 cm⁻¹. An element's sites are numbered in the structure's order.", "With a least direct gap of only 0.73 eV in PBEsol, the Raman strengths are rough, and in our test a gap of 1.2 eV gave ZnO the wrong strongest line. They grow fast as a gap narrows, so any error in the gap shows in them, and a laser of 2.33 eV that is near the real gap, or above it, gives other strengths, by resonance.", "A separate calculation of its harmonic spectrum, by frozen waves, found no imaginary mode at its own wavevectors.", "The remaining notes are on the crystal's structure and ground state.", "In its magnetic order, a distortion strains the crystal by up to 0.4% and shifts atoms by up to 0.08 Å, which is averaged out in the structure that is given."]}, "run_times": {"this_property": ["r²SCAN finite-difference Γ-point phonons with their ground state (40 atoms, 45 k-points, spin-polarised): 93 min on 16 vCPUs (AMD EPYC).", "PBEsol single point, 4 runs (40 atoms, spin-polarised): from 17 s (16 k-points) to 41 s (4×4×4 k-mesh) on 16 vCPUs (AMD EPYC), summing to 1.8 min.", "PBEsol DFPT Raman tensors and χ⁽²⁾ with their ground state (40 atoms, 3×3×3 k-mesh, 6×6×6 k-mesh for the field's response in a reduced basis, spin-polarised): 4.5 h on 32 vCPUs (Intel Xeon).", "PBEsol DFPT permittivity and Born charges with their ground state (40 atoms, 45 k-points, 192-point k-mesh for the field's response in a reduced basis, spin-polarised): 15 min on 32 vCPUs (AMD EPYC).", "PBEsol single point with band energies, 3 runs (40 atoms, 4×4×4 k-mesh, spin-polarised): from 65 s (bands at 11 k-points) to 2.0 min (bands at 75 k-points) on 16 vCPUs (AMD EPYC), summing to 4.5 min.", "Together these used 178 vCPU-hours."]}}